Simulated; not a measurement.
{"formula": "Ti5Pt6Cu", "space_group": "Immm", "property": "Bader charges", "method": {"name": "r²SCAN, with Bader's analysis of the density", "program": "our DFT code", "known_error": "In our tests on over 100 crystals, our DFT code's and VASP's mean charges of an element differed by 0.01 e in the median, and by about 0.3 e at most, in perchlorates, where our DFT code's match a calculation with all the electrons."}, "notes": ["Sites are numbered by element in the order of the structure's list, and are given only where an element's atoms differ by 0.05 e or more.", "A Bader charge is not an oxidation state: in a salt it's usually smaller, and in an alloy it also counts how the atoms share the space.", "Our own script averages the atoms' charges, and gives any maximum of the density on a bond between two like atoms of a non-metal or metalloid to those atoms.", "Electrons between the atoms, as in an electride, count as an atom's unless the density has a maximum there.", "The values leave out spin–orbit coupling.", "The remaining notes are on the crystal's structure and ground state.", "r²SCAN can give a metal moments that are too large, or that the real one lacks, and can choose the wrong order."], "values": {"mean_charges_e": {"Ti": 1.46, "Pt": -1.23, "Cu": 0.11}, "charges_of_unlike_sites_e": {"Ti1": 1.39, "Ti2": 1.55, "Ti3": 1.4, "Pt1": -1.17, "Pt2": -1.27}, "mean_basin_volumes_Å3": {"Ti": 9.6, "Pt": 20.1, "Cu": 11.6}}, "structure": {"cell": {"a": 3.965, "b": 7.603, "c": 11.951}, "sites": [["Ti", "2a", 0, 0, 0], ["Ti", "4i", 0, 0, 0.3355], ["Ti", "4j", 0.5, 0, 0.1634], ["Pt", "4h", 0, 0.2444, 0.5], ["Pt", "8l", 0, 0.2518, 0.1673], ["Cu", "2d", 0.5, 0, 0.5]], "relaxed_in": "r²SCAN", "starting_structure": "a calculated one from the Alexandria database"}, "ground_state": {"method": "r²SCAN", "program": "our DFT code", "energy_above_hull_meV_per_atom": 41, "magnetic_order": "antiferromagnetic"}, "run_times": {"this_property": ["Our DFT code, r²SCAN single point with Bader charges (24 atoms, 270 k-points, spin-polarised): 1.9 min on 16 vCPUs (AMD EPYC)."]}}